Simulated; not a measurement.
{"formula": "ErBiI6", "space_group": "C2", "property": "effective masses", "method": {"name": "r²SCAN+rVV10 without spin–orbit coupling or phonons, as the bare bands' conductivity masses, averaged over each edge's carriers at 300 K", "program": "Our DFT code and BoltzTraP2 26.3.1", "known_error": "Without spin–orbit coupling, masses in compounds of Tl, Pb, Bi, Po or At can be far off, and in our tests on two lead chalcogenides were about four times the measured ones or more."}, "notes": ["The layers lie in the ab plane.", "A carrier's mass is the harmonic mean over directions.", "The distance to the next band is the least at one k-point, among the states within 0.1 eV of the edge.", "Spin–orbit coupling on its heavy atoms can change the masses markedly.", "Real 4f levels, which are left out, can lie within the gap, and then take the place of a band edge.", "Coordinates of k are in the reciprocal axes of the conventional cell.", "The remaining notes are on the crystal's structure and ground state.", "Er is calculated as trivalent, with its 4f electrons held in the core, so their moment and levels are left out. Its PAW file is pslibrary's, regenerated with an added f projector that was set by agreement with VASP.", "Without spin–orbit coupling, the gap in r²SCAN+rVV10 of a compound of Pb, Bi or Po can be far wider than the real one, as it is in PbTe and Bi₂Te₃.", "With spin–orbit coupling a gap in r²SCAN+rVV10 is usually too narrow, so it needn't be nearer the real one than the gap without.", "The ground state's values with spin–orbit coupling are our DFT code's without it, plus the changes that VASP finds in r²SCAN, since our DFT code can't add it with our PAW files that hold 4f electrons in the core."], "caution": "The crystal's structure or ground state is in some doubt; see the notes after the results.", "structure": {"cell": {"a": 7.506, "b": 12.999, "c": 7.398, "beta": 109.61}, "sites": [["Er", "2a", 0, 0, 0], ["Bi", "2a", 0, 0.3333, 0], ["I", "4c", 0.2431, 0.1621, 0.255], ["I", "4c", 0.2419, 0.9997, 0.7495], ["I", "4c", 0.2461, 0.8384, 0.2519]], "relaxed_in": "r²SCAN+rVV10", "starting_structure": "a calculated one from the Open Quantum Materials Database"}, "values": {"electron_mass_mₑ": 1.3, "electron_masses_by_direction_mₑ": {"at 3° from [101]": 0.58, "along b": 3.0, "at 3° from [10−1]": 3.2}, "electron_mass_within_layers_mₑ": 1.9, "electron_density_of_states_mass_mₑ": 2.6, "effective_density_of_conduction_states_at_300_K_per_cm3": 1.1e+20, "conduction_bottom_at": "zone-boundary point k = (0.5, 0.5, −0.5)", "distance_to_the_next_conduction_band_eV": 0.16, "hole_mass_mₑ": 1.5, "hole_masses_by_direction_mₑ": {"normal to the bc plane": 1.1, "along c": 1.7, "along b": 2.1}, "hole_mass_within_layers_mₑ": 1.5, "hole_density_of_states_mass_mₑ": 4.1, "effective_density_of_valence_states_at_300_K_per_cm3": 2.1e+20, "valence_top_at": "near k = (0.17, 0.3, 0.18)", "distance_to_the_next_valence_band_eV": 0.02}, "ground_state": {"method": "r²SCAN+rVV10", "program": "our DFT code", "energy_above_hull_meV_per_atom": 3, "magnetic_order_without_4f_moments": "none"}, "notes_on_the_results": {"notes": ["The remaining notes are on the crystal's structure and ground state.", "The ground state's band edges weren't searched for again with spin–orbit coupling, so its gap with that may be too wide."]}, "run_times": {"this_property": ["Our DFT code, r²SCAN+rVV10 single point with band energies, 5 runs (8 atoms, 3×3×3 k-mesh): from 13 s (bands at 55 k-points) to 31 s (bands at 320 k-points) on 16 vCPUs, summing to 1.9 min.", "Our DFT code, r²SCAN+rVV10 single point with band energies (8 atoms, 3×3×3 k-mesh, bands at 1 k-point): 5 s on 4 vCPUs (AMD EPYC).", "BoltzTraP2, band interpolation and Boltzmann transport (8 atoms, 8 bands, 565 irreducible k-points): 9 s on 4 vCPUs (AMD EPYC).", "Together these used 31 vCPU-minutes."]}}